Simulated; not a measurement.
{"formula": "Sr2SnMoO6", "space_group": "P2_1/c", "property": "band gap", "method": {"name": "HSE06, without phonons or spin–orbit coupling", "program": "dft", "known_error": "In our one test on a magnet of a 4d or 5d metal HSE06's gap was about 2 eV wider than the measured one, and in 44 magnetic insulators of 3d metals it missed by 0.7 eV on average."}, "notes": ["Spin–orbit coupling, which is left out, may change this gap.", "The remaining notes are on the crystal's structure and ground state.", "r²SCAN can choose the wrong magnetic order, or give one to a crystal that really has none."], "caution": "Some of these results are doubtful; see the notes after them.", "values": {"band_gap_eV": 1.41, "gap_type": "direct", "valence_top_at": "Γ", "conduction_bottom_at": "Γ", "least_direct_gap_eV": 1.41, "band_gap_with_spin_orbit_eV": null}, "structure": {"cell": {"a": 5.68, "b": 5.662, "c": 9.911, "beta": 124.86}, "sites": [["Sr", "4e", 0.2544, 0.0223, 0.7501], ["Sn", "2a", 0, 0, 0], ["Mo", "2d", 0.5, 0, 0.5], ["O", "4e", 0.1793, 0.0136, 0.2466], ["O", "4e", 0.2651, 0.7207, 0.037], ["O", "4e", 0.3166, 0.2264, 0.0352]], "relaxed_in": "r²SCAN", "starting_structure": "a calculated one from the Alexandria database"}, "ground_state": {"method": "r²SCAN", "program": "dft", "energy_above_hull_meV_per_atom": 83, "band_gap_eV": 0.07, "band_gap_with_spin_orbit_eV": 0.08, "magnetic_order": "ferromagnetic", "kind_of_order_is_decided_in_this_method": false}, "notes_on_the_results": {"notes": ["Both edges belong to the majority spin.", "HSE06 can hold up moments and open a false gap in a compound of a 4d or 5d metal that is really a metal, as many ruthenates and molybdates are.", "HSE06 with spin–orbit coupling isn't set up here for magnets. The change that the coupling makes in r²SCAN would leave a gap of 1.42 eV, but what it does to this partly filled shell there needn't hold in HSE06.", "The remaining notes are on the crystal's structure and ground state.", "The magnetic order is undecided, since the lowest states are too close to rank with confidence.", "The gap depends on the order: in r²SCAN and on the same k-points, another state, with opposed spins and no net moment, has a gap of 0.39 eV."]}, "run_times": {"this_property": ["HSE06 single point with band energies (20 atoms, 36 k-points, bands at 1 k-point, spin-polarised): 1.9 min on 16 vCPUs (Intel Xeon).", "PBEsol+U single point (20 atoms, 12 k-points, spin-polarised): 12 s on 4 vCPUs (Intel Xeon).", "PBEsol+U single point (20 atoms, 12 k-points, spin-polarised): 11 s on 16 vCPUs (Intel Xeon).", "PBEsol+U search for the lowest filling of the orbitals (20 atoms, 12 k-points, spin-polarised, light settings): 85 s on 4 vCPUs (Intel Xeon).", "HSE06 single point with band energies (20 atoms, 36 k-points, bands at 1 k-point, spin-polarised): 12 min on 16 vCPUs (Intel Xeon).", "Together these used 3.9 vCPU-hours."]}}